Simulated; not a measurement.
{"formula": "KCuSnTe3", "space_group": "P2_1/m", "property": "orbital make-up of the electronic states", "method": {"name": "r²SCAN+rVV10, with Löwdin's projections of the states", "program": "our DFT code", "known_error": "In our tests on 61 crystals, our DFT code and VASP agreed within 0.05 eV on a centre and 1 point on a share nine times in ten, but another choice of orbitals often changes a share by 10 to 60% of itself, and typically moves a centre by 0.1 eV, or by 0.3 for an early metal's d and 0.7 for a metal's p."}, "notes": ["Our DFT code projects the states on free atoms' orbitals, made orthogonal by Löwdin's method, and our own script averages over energy, so counts and shares are approximate.", "A shell's centre is the mean energy of the middle 80% of its filled states, over all its element's atoms, and its marks are the means around their 10% and 90% points. Its count includes its share of the bonds, so a formally empty shell has one too.", "Energies are from the Fermi level, and states are counted down to −12 eV, or −17 for K 3p, Sn 5s, Sn 5p, Te 5s and Te 5p. A shell may have gaps between its marks, so its centre is a mean and needn't be a level. Weight in a distant band can pull a mark far out, and the centre too.", "Densities of states are of both spins, and are converged to about 5%, except beside narrow peaks and in dips. Those at the Fermi level are averaged over about 0.1 eV, so beside a steep edge they take in its tail.", "The empty d shell of K isn't projected on, though those of Ca, Sr and Ba are. So the other atoms' figures take in part of that weight, and can read up to about a fifth higher than they would beside one of those three.", "The rest of the states lies in shells that aren't named, such as most elements' outer s, or in no orbital, as between the atoms. Most metals' empty p shells aren't projected on, so their neighbours' counts and shares take in part of that weight.", "These states are calculated without spin–orbit coupling, which would split Sn 5p and Te 5p.", "The remaining notes are on the crystal's structure and ground state.", "r²SCAN+rVV10 puts Cu's and Ag's filled d levels too high, so such a compound's gap is typically 0.6 to 1.1 eV too narrow, and can close."], "structure": {"cell": {"a": 9.726, "b": 4.248, "c": 9.727, "beta": 108.99}, "sites": [["K", "2e", 0.241, 0.25, 0.1945], ["Cu", "2e", 0.5674, 0.25, 0.0641], ["Sn", "2e", 0.146, 0.25, 0.6706], ["Te", "2e", 0.4639, 0.25, 0.7859], ["Te", "2e", 0.8315, 0.25, 0.5414], ["Te", "2e", 0.8541, 0.25, 0.1179]], "relaxed_in": "r²SCAN+rVV10", "starting_structure": "a calculated one from the Alexandria database"}, "values": {"filled_shells": {"K 3p": {"electrons_per_atom": 6.0, "centre_eV": -14.47, "lower_mark_eV": -14.5, "upper_mark_eV": -14.4}, "Cu 3d": {"electrons_per_atom": 9.8, "centre_eV": -2.5, "lower_mark_eV": -3.6, "upper_mark_eV": -1.2}, "Sn 5s": {"electrons_per_atom": 1.5, "centre_eV": -7.61, "lower_mark_eV": -12.1, "upper_mark_eV": -3.3}, "Sn 5p": {"electrons_per_atom": 2.2, "centre_eV": null, "lower_mark_eV": null, "upper_mark_eV": -2.0}, "Te 5s": {"electrons_per_atom": 1.8, "centre_eV": -11.13, "lower_mark_eV": -12.1, "upper_mark_eV": -7.5}, "Te 5p": {"electrons_per_atom": 4.6, "centre_eV": -2.51, "lower_mark_eV": -5.1, "upper_mark_eV": -0.8}}, "states_at_the_fermi_level_per_eV_per_atom": 0.1, "mean_states_per_eV_per_atom_in_ranges_from_the_fermi_level": {"−1.5 to 0 eV": 0.68, "−0.3 to 0 eV": 0.17, "0 to 0.3 eV": 0.31, "0 to 1.5 eV": 0.22}, "shares_at_the_fermi_level_percent": {"Te 5p": 63, "Sn 5s": 20, "Cu 3d": 8, "Sn 5p": 1, "Te 5s": 1, "the rest": 7}, "states_at_the_fermi_level_per_eV_per_atom_of_its_element": {"Cu 3d": 0.051, "Sn 5s": 0.12, "Sn 5p": 0.007, "Te 5s": 0.002, "Te 5p": 0.13}}, "ground_state": {"method": "r²SCAN+rVV10", "program": "our DFT code", "energy_above_hull_meV_per_atom": 36, "magnetic_order": "none"}, "notes_on_the_results": {"notes": ["Part of Sn 5p lies far down, among the s bands, which pull its lower mark down to −11.4 eV, and can pull its centre too, which comes out at −4.78 eV, so neither is given as a value.", "Within 1.5 eV of the Fermi level the density of states, per eV and atom and averaged over about 0.1 eV, is highest (1.03) at the lower end of that range. Within 1.5 eV of the Fermi level it is lowest (0.000) at the upper end of that range.", "The remaining notes are on the crystal's structure and ground state.", "Spin–orbit coupling takes the ground state's density of states at the Fermi level from 0.10 to 0.12 per eV per atom."]}, "run_times": {"this_property": ["Our DFT code, r²SCAN+rVV10 single point with density of states (12 atoms, 144 k-points, 784-point k-mesh for the density of states): 1.9 min on 16 vCPUs (Intel Xeon)."]}}